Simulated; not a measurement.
{"fragment": "cyclo[C(CHCH2)CH(O)CHCHCH]", "formula": "C7H7O", "face": "Rh(100)", "about": "Part of a network of reactions for the thermal atomic layer deposition of Rh on itself. The slab was cut from the crystal at rev-vdW-DF2's lattice (a = 3.811 Å), and is 7.6 Å thick, with its lowest 60% of atoms held. In rev-vdW-DF2 its surface energy is 14% above that of the lowest face that was tried, (111). In rev-vdW-DF2's tests of this slab with Cl, CO and an adatom, a finer k-mesh than the energies' moved an energy of adsorption by up to 0.01 eV (0.6%), a wider cell (where the site was the same) by 0.007 eV (0.4%), and more held layers by 0.02 eV (1.1%), where the percentages are of those energies' mean size.", "method": "Plane-wave PAW DFT. rev-vdW-DF2 made the structures and vibrations, from starts that learned potentials proposed, and r²SCAN+rVV10, optB88-vdW and RPBE are single points on those structures. optB88-vdW is close kin to rev-vdW-DF2, so their agreement shows little, and RPBE has no dispersion, so it binds large fragments too weakly. A star marks what is adsorbed. Each fragment is alone in its cell on a clean face, where a film that grows is crowded and rough. Energies are electronic, with no zero-point energy unless they say so. The slab is Rh80, with its lowest 48 atoms held, in a cell of 1.16 nm² by 25 Å, with a dipole correction. Its k-mesh is 2×2 shifted for structures and 3×3 for energies, which are extrapolated from a Gaussian smearing of 0.2 eV. Each energy had a search for lower electronic states. rev-vdW-DF2's also tested for a magnet, and the other methods have spin only where it found one. Free molecules and solids were relaxed in rev-vdW-DF2 too, in cells and meshes of their own, and each method has one cutoff for them and the slab. Atoms count as bonded within 1.22 times the sum of their covalent radii plus 0.1 Å, and hollows of different stacking aren't told apart. Wavenumbers are with the slab held still, so by the reduced mass the stretch of a bond to one of its atoms is too low, by up to about half where that atom is much the lighter.", "search": "The learned potential PET-MAD relaxed 112 starts, which were made by docking it at random sites. It then tried 96 changes to the lowest. Another learned potential relaxed 144 more starts. DFT relaxed 5 of the proposed structures.", "known_errors": ["Against 9 binding energies of H, O and small molecules on Ru, Rh and Ir, derived from measurements, the mean absolute error was 0.33 eV (29% of the mean size) in rev-vdW-DF2, 0.49 (43%) in r²SCAN+rVV10, 0.33 (29%) in optB88-vdW and 0.29 (25%) in RPBE. In rev-vdW-DF2, all of them were too strong. RPBE's error is mostly that of NH₃ and two alkanes, which it binds too weakly or not at all. In rev-vdW-DF2, 7 differences between them of over 0.2 eV (0.61 on average) were 25% off, and 100% had the right sign. So rev-vdW-DF2 missed our pass mark (0.2 eV and 25%, with differences under 50% off and 85% right in sign). Trends between faces are barely tested. No measured case had a halogen, a precursor or a large ligand, or was on Mo or a compound.", "A random 75 early fragments were searched again, about three times as hard and from another seed. In rev-vdW-DF2 that found a state over 0.1 eV lower (3% of a mean formation energy) in 6 of them, by at most 0.8 eV. The larger ones among them had had about 50 to 65 starts on PET-MAD, where later ones have 112."], "first_starts_that_became_something_else_on_PET-MAD": {"cyclo[C(CHCH2)C(O)CHCHCH]* + H*": 23, "cyclo[C(CHCH)CH(O)CHCHCH]* + H*": 5, "[CH2][CH][C]12[CH][CH][CH][CH]1[O]2*": 4, "cyclo[C(CHCH2)CH(O)CHCCH]* + H*": 4, "others": 13}, "formation_energy_eV": {"reaction": "7 CH4(g) + H2O(g) → cyclo[C(CHCH2)CH(O)CHCHCH]* + 11.5 H2(g)", "rev-vdW-DF2": 5.74, "r²SCAN+rVV10": 6.35, "optB88-vdW": 5.76, "RPBE": 8.8, "range": "3.06 eV, 46% of their mean size (0.61 eV without RPBE)", "signs": "agree"}, "in_rev-vdW-DF2": {"bonded": "C to 1 Rh (×6); O to 1 Rh", "bonds_to_the_slab_Å": {"C1–Rh(s)": [2.13], "C4–Rh(s)": [2.18], "C6–Rh(s)": [2.27], "C7–Rh(s)": [2.11], "C9–Rh(s)": [2.27], "C11–Rh(s)": [2.12], "O15–Rh(s)": [1.96]}, "own_bonds_Å": {"C1–C4": 1.47, "C4–C6": 1.43, "C6–C7": 1.46, "C7–C9": 1.44, "C9–C11": 1.46, "C6–C13": 1.55, "C11–C13": 1.55, "C13–O15": 1.39}, "bader_charge_e": -0.6, "bader_charges_e": {"C1": -0.11, "C4": -0.07, "C6": -0.08, "C7": -0.09, "C9": -0.09, "C11": -0.1, "C13": 0.59, "O15": -0.95}, "work_function_eV": {"clean": 5.37, "with_it": 4.62}, "d_band_centre_of_the_bonded_atoms_when_clean_eV": -1.7, "largest_move_of_a_slab_atom_Å": 0.12, "wavenumbers_cm-1": "85 89 112 202 306 316 335 395 408 459 485 488 543 577 616 669 712 763 784 818 842 901 918 934 965 1000 1030 1064 1070 1139 1147 1203 1251 1269 1325 1333 1394 1425 2780 2952 2998 3007 3030 3059 3073", "poses_and_their_eV_above_it_on_the_structures_mesh": [["C to 1 Rh (×5); O to 2 Rh", -0.02], ["C to 1 Rh (×6); O to 1 Rh", 0.0], ["C to 2 Rh (×2); H to 1 Rh; C to 1 Rh (×4); O to 2 Rh", 0.13]], "structure_Å": "C1 0.00 0.00 2.13; H2 0.89 0.51 2.53; H3 -0.93 0.44 2.51; C4 0.08 -1.46 2.18; H5 1.02 -1.92 2.50; C6 -1.07 -2.30 2.13; C7 -2.46 -1.85 2.16; H8 -2.77 -0.87 2.53; C9 -3.32 -3.00 2.13; H10 -4.38 -2.96 2.40; C11 -2.55 -4.23 2.12; H12 -2.95 -5.11 2.63; C13 -1.11 -3.81 2.50; H14 -1.05 -3.85 3.62; O15 -0.08 -4.60 2.01; Rh(s) -0.09 0.55 0.07; Rh(s) -0.09 -2.09 0.10; Rh(s) -2.87 -2.08 0.10; Rh(s) -2.80 -4.80 0.09; Rh(s) -0.08 -4.83 0.07"}, "run_times": ["a search for a fragment's poses with the learned potential PET-MAD (95 atoms): 666 s on 16 vCPUs (AMD EPYC).", "relaxations with a learned potential, and not DFT (95 atoms): 21 s on one shared H100.", "rev-vdW-DF2 relaxation of a slab, 6 runs (80 to 95 atoms): 67 to 479 s each on 16 vCPUs (AMD EPYC, Intel Xeon).", "rev-vdW-DF2 single point on a slab, with a search for lower electronic states, 4 runs (80 to 95 atoms): 36 to 509 s each on 16 vCPUs (AMD EPYC).", "r²SCAN+rVV10 single point on a slab, with a search for lower electronic states, 2 runs (80 to 95 atoms): 157 to 270 s each on 16 vCPUs (AMD EPYC).", "optB88-vdW single point on a slab, with a search for lower electronic states, 2 runs (80 to 95 atoms): 76 to 129 s each on 16 vCPUs (AMD EPYC, Intel Xeon).", "RPBE single point on a slab, with a search for lower electronic states, 2 runs (80 to 95 atoms): 61 to 153 s each on 16 vCPUs (AMD EPYC, Intel Xeon).", "rev-vdW-DF2 force constants of an adsorbate by finite differences in the DFT code, 3 runs (95 atoms): 848 to 1,879 s each on 16 vCPUs (AMD EPYC, Intel Xeon)."]}